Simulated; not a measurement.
{"formula": "NdCrS3", "space_group": "Pnma", "property": "orbital make-up of the electronic states", "method": {"name": "r²SCAN, with Löwdin's projections of the states", "program": "our DFT code", "known_error": "In our tests on 61 crystals, our DFT code and VASP agreed within 0.05 eV on a centre and 1 point on a share nine times in ten, but another choice of orbitals often changes a share by 10 to 60% of itself, and typically moves a centre by 0.1 eV, or by 0.3 for an early metal's d and 0.7 for a metal's p."}, "notes": ["Our DFT code projects the states on free atoms' orbitals, made orthogonal by Löwdin's method, and our own script averages over energy, so counts and shares are approximate.", "A shell's centre is the mean energy of the middle 80% of its filled states, over all its element's atoms, and its marks are the means around their 10% and 90% points. Its count includes its share of the bonds, so a formally empty shell has one too.", "Energies are from the valence-band top, and states are counted down to −17 eV. A shell may have gaps between its marks, so its centre is a mean and needn't be a level. Weight in a distant band can pull a mark far out, and the centre too.", "The shares of the highest filled and the lowest empty state are means over any states that are degenerate with them. Those within 0.3 eV can differ, since a flatter band nearby can outweigh that state.", "The rest of the states lies in shells that aren't named, such as most elements' outer s, or in no orbital, as between the atoms. Most metals' empty p shells aren't projected on, so their neighbours' counts and shares take in part of that weight.", "The d shell of Nd is wide enough to take in part of the neighbours' states, so its weight in the filled states can be too high.", "The remaining notes are on the crystal's structure and ground state.", "The measured crystal that matches it was made under high pressure, and may be only metastable at normal pressure.", "Nd is calculated as trivalent, with its 4f electrons held in the core, so their moment and levels are left out. Its PAW file is pslibrary's, regenerated with an added f projector that was set by agreement with VASP.", "r²SCAN can choose the wrong magnetic order, or give one to a crystal that really has none."], "caution": "The crystal's structure or ground state is in some doubt; see the notes after the results.", "structure": {"cell": {"a": 7.729, "b": 3.777, "c": 13.154}, "sites": [["Nd", "4c", 0.0907, 0.25, 0.171], ["Cr", "4c", 0.3452, 0.25, 0.9484], ["S", "4c", 0.1955, 0.25, 0.7899], ["S", "4c", 0.3374, 0.25, 0.5047], ["S", "4c", 0.4831, 0.25, 0.1097]], "relaxed_in": "r²SCAN", "starting_structure": "a measured one from the Crystallography Open Database"}, "values": {"filled_shells": {"Nd 5d": {"electrons_per_atom": 1.8, "centre_eV": null, "lower_mark_eV": null, "upper_mark_eV": -1.8}, "Cr 3d": {"electrons_per_atom": 4.7, "centre_eV": -2.53, "lower_mark_eV": -5.6, "upper_mark_eV": -1.1}, "S 3p": {"electrons_per_atom": 4.7, "centre_eV": -3.2, "lower_mark_eV": -5.1, "upper_mark_eV": -1.2}}, "shares_within_0.3_eV_of_the_valence_band_top_percent": {"S 3p": 88, "Cr 3d": 6, "Nd 5d": 3, "the rest": 4}, "shares_within_0.3_eV_of_the_conduction_band_bottom_percent": {"Nd 5d": 54, "Cr 3d": 25, "S 3p": 10, "the rest": 11}, "shares_of_the_highest_filled_state_percent": {"S 3p": 91, "Nd 5d": 4, "Cr 3d": 1, "the rest": 4}, "shares_of_the_lowest_empty_state_percent": {"Nd 5d": 56, "Cr 3d": 25, "S 3p": 8, "the rest": 11}}, "ground_state": {"method": "r²SCAN", "program": "our DFT code", "energy_above_hull_meV_per_atom": 0, "magnetic_order_without_4f_moments": "antiferromagnetic"}, "notes_on_the_results": {"notes": ["Part of Nd 5d lies far down, among the s bands, which pull its lower mark down to −12.4 eV, and can pull its centre too, which comes out at −4.31 eV, so neither is given as a value.", "The remaining notes are on the crystal's structure and ground state.", "Against the structure on which the magnetic orders were first compared, the lowest one's relaxation strains the crystal by up to 1.1% and shifts atoms by up to 0.05 Å.", "Without a U, the gap in r²SCAN of a compound with moments on an open d shell can be several times too narrow."]}, "run_times": {"this_property": ["Our DFT code, r²SCAN single point with density of states (20 atoms, 96 k-points, 525-point k-mesh for the density of states, spin-polarised): 2.5 min on 16 vCPUs (AMD EPYC)."]}}